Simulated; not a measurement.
{"formula": "Li4PbNiO6", "space_group": "C2", "property": "effective masses", "method": {"name": "r²SCAN+U without spin–orbit coupling or phonons, as the bare bands' conductivity masses, averaged over each edge's carriers at 300 K", "program": "The DFT code and BoltzTraP2 26.3.1", "known_error": "We have no test on the edges of a gap that may lie between d levels, whose masses depend strongly on the functional and the U."}, "notes": ["A carrier's mass is the harmonic mean over directions.", "The distance to the next band is the least at one k-point, among the states within 0.1 eV of the edge.", "Coordinates of k are in the reciprocal axes of the conventional cell.", "The remaining notes are on the crystal's structure and ground state.", "In a compound of low-spin Fe, Co or Ni without moments, the gap in r²SCAN+U can be too wide as well as too narrow."], "structure": {"cell": {"a": 5.163, "b": 9.159, "c": 5.076, "beta": 107.96}, "sites": [["Li", "2a", 0, 0, 0], ["Li", "2a", 0, 0.2773, 0], ["Li", "2a", 0, 0.6135, 0], ["Li", "2b", 0, 0.4675, 0.5], ["Pb", "2b", 0, 0.8016, 0.5], ["Ni", "2b", 0, 0.1314, 0.5], ["O", "4c", 0.2162, 0.276, 0.7323], ["O", "4c", 0.2292, 0.1318, 0.274], ["O", "4c", 0.2185, 0.9855, 0.7326]], "relaxed_in": "r²SCAN+U (U = 2.4 eV on Ni)", "starting_structure": "a calculated one from the Open Quantum Materials Database"}, "values": {"electron_mass_mₑ": 1.7, "electron_masses_by_direction_mₑ": {"at 10° from [101]": 0.93, "along b": 1.9, "at 9° from [10−1]": 5.7}, "electron_density_of_states_mass_mₑ": 2.0, "effective_density_of_conduction_states_at_300_K_per_cm3": 7.3e+19, "conduction_bottom_at": "zone-boundary point k = (0, 1, 0.5)", "distance_to_the_next_conduction_band_eV": 0.34, "hole_mass_mₑ": 2.5, "hole_masses_by_direction_mₑ": {"at 3° from c": 1.9, "along b": 2.3, "at 3° from the normal to the bc plane": 3.9}, "hole_density_of_states_mass_mₑ": 4.5, "effective_density_of_valence_states_at_300_K_per_cm3": 2.4e+20, "valence_top_at": "near k = (0.47, 0, −0.59)", "distance_to_the_next_valence_band_eV": 0.04}, "ground_state": {"method": "r²SCAN+U", "program": "dft", "energy_above_hull_meV_per_atom": 26, "magnetic_order": "none"}, "run_times": {"this_property": ["r²SCAN+U single point with band energies, 5 runs (12 atoms, 320 k-points): from 16 s (bands at 256 k-points) to 24 s (bands at 320 k-points) on 16 vCPUs (Intel Xeon), summing to 1.7 min.", "r²SCAN+U single point with band energies (12 atoms, 320 k-points, bands at 1 k-point): 30 s on 4 vCPUs (Intel Xeon).", "BoltzTraP2, band interpolation and Boltzmann transport (12 atoms, 7 bands, 658 irreducible k-points): 20 s on 4 vCPUs (AMD EPYC).", "Together these used 30 vCPU-minutes."]}}